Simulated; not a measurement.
{"formula": "La2MnO2Se2", "space_group": "P-4m2", "property": "magnetocrystalline anisotropy and orbital moments", "method": {"name": "r²SCAN with spin–orbit coupling, in the projected form, by second variation", "program": "dft", "known_error": "On insulators with first-row d³ or high-spin d⁵ ions in our tests, it missed the measured anisotropy by up to 0.35 meV per magnetic atom. On eight of those in the DFT code, second variation missed by up to 0.13 meV, which was half of that crystal's measured value, and gave the wrong sign for one with a tiny anisotropy. r²SCAN has no unique form for spins that can tilt. On 60 random magnets with small cells, in the DFT code but with older PAW data and coarser k-meshes, the spin–orbit part in its multicollinear form, which we trust less, differed from the projected form's by a median of 21%, and had the other sign for 6. In the projected form, second variation came within 10% of self-consistent runs for 56 of the 58 of those that had both."}, "notes": ["In the calculated order, spins are opposed in all of the Mn–Mn pairs at 4.05 Å and in none at 5.73 Å. The real crystal's pattern can be another.", "The anisotropy is for 0 K, and includes the dipolar energy. We haven't tested the orbital moments against measurements.", "The remaining notes are on the crystal's structure and ground state.", "r²SCAN can choose the wrong magnetic order, or give one to a crystal that really has none."], "caution": "Some of these results are doubtful; see the notes after them.", "values": {"anisotropy_constant_MJ_per_m3": -0.048, "anisotropy_energy_meV_per_magnetic_atom": -0.045, "easy_plane_at_right_angles_to": "c", "direction_is_clear_of_the_known_error": false, "orbital_moments_μB": {"spins along c": {"Mn": 0.014}, "spins along a": {"Mn": 0.016}}}, "structure": {"cell": {"a": 4.052, "c": 9.099}, "sites": [["La", "2g", 0, 0.5, 0.3642], ["Mn", "1a", 0, 0, 0], ["O", "1c", 0.5, 0.5, 0.5], ["O", "1d", 0, 0, 0.5], ["Se", "2g", 0, 0.5, 0.831]], "relaxed_in": "r²SCAN", "starting_structure": "a guess, made by putting other elements into another crystal's structure, and relaxing or resizing it with learned potentials"}, "ground_state": {"method": "r²SCAN", "program": "dft", "energy_above_hull_meV_per_atom": 0, "magnetic_order": "antiferromagnetic"}, "notes_on_the_results": {"notes": ["Spin–orbit coupling is added to the collinear state by second variation. In r²SCAN the spin moments within atomic spheres are Mn ±4.21 μB. Without spin–orbit coupling, and on a rough k-mesh, the gap is about 2.5 eV.", "The spins come out lying in the plane at right angles to c. Along c they cost 0.045 meV per magnetic atom more, so K = −0.048 MJ/m³. K is less than semilocal functionals usually miss by in an insulator, so which direction is easier isn't settled.", "In meV per magnetic atom, the energy along a less that along c is made of −0.075 from spin–orbit coupling in second variation and +0.030 from the dipolar fields between the atoms (without a sample's shape). Half the change in each element's spin–orbit energy is La +0.002, Mn −0.037, O +0.000, Se −0.037. That splits what two elements cause together equally between them, and would add up to the first part if second order were exact.", "Orbital moments are means over a site's atoms, projected on orthogonalised (Löwdin) atomic orbitals, in second variation, and positive where parallel to the atom's spin.", "The dipolar part is summed over the spin density of the run without spin–orbit coupling. It leaves out each atom's field on itself, taking an atom to be all the points that lie nearest to it. With touching spheres as the atoms, it would be +0.028 meV per magnetic atom, in place of +0.030.", "In its projected form, r²SCAN sees the spin density only along the direction that is being tested, so a tilt of the spins away from that direction has no exchange field.", "The finest k-mesh has 256 points, with a smearing of 0.05 eV. The directions are compared by their free energies at that smearing. The PAW data and the cutoff, of 594 eV, are the defaults of the DFT code.", "The remaining notes are on the crystal's structure and ground state.", "Without a U, the gap in r²SCAN of a compound with moments on an open d shell can be several times too narrow."]}, "run_times": {"this_property": ["r²SCAN single point (14 atoms, 32 k-points, spin-polarised): 34 s on 4 vCPUs (Intel Xeon).", "NumPy and SciPy, dipolar sum over the spin density: 14 s on 4 vCPUs (Intel Xeon).", "r²SCAN single point with force-theorem magnetic anisotropy, continued from the converged state, 2 runs (14 atoms, 32 k-points, spin-polarised): 2.1 min and 5.0 min (256-point k-mesh for the non-self-consistent bands) on 4 vCPUs (Intel Xeon).", "Together these used 31 vCPU-minutes."]}}